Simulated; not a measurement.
{"film": "Rh", "face": "Rh(111)", "precursor": "RhF6", "co_reactants": ["Zn(C2H5)2"], "about": "A calculated cycle of thermal atomic layer deposition (ALD), in growth on one face of the film itself, so it says nothing of nucleation on another material. Its values are calculated, and use a measurement only where they say so. The precursor and the process may never have been tried, and volatility wasn't calculated. * marks an adsorbed species, (g) a gas and (s) a solid. Formulas show which atoms are joined, and no multiple bonds.", "caveat": "In rev-vdW-DF2's tests of this slab with Cl, CO and an adatom, a finer k-mesh than the energies' moved an energy of adsorption by up to 0.01 eV (0.6%), a wider cell (where the site was the same) by 0.04 eV (2.1%), and more held layers by 0.06 eV (3.0%), where the percentages are of those energies' mean size. The clean slab has no moment in rev-vdW-DF2, but r²SCAN+rVV10 has a magnetic state that is 3 meV an atom lower, which isn't used.", "series": ["Thermal ALD on Rh(111) with Zn(C2H5)2, in which the metal's precursor changes", "Thermal ALD on Rh(111) from RhF6, in which the co-reactant changes", "Thermal ALD from RhF6 and Zn(C2H5)2, in which the film or its face changes"], "conditions": "RhF6 at 10 Pa for 2 s, then Zn(C2H5)2 at 100 Pa for 10 s, each followed by 5 s in vacuum.", "method": {"slab": "The slab was cut from the crystal at rev-vdW-DF2's lattice (a = 3.811 Å), and is 6.6 Å thick, with its lowest 50% of atoms held.", "dft": "Plane-wave PAW DFT in our DFT code. Each adsorbed fragment and each step was calculated alone on a slab about 11 to 14 Å wide. Learned potentials proposed poses and paths, and rev-vdW-DF2 gave the structures and the adsorbates' harmonic vibrations. r²SCAN+rVV10, optB88-vdW and RPBE are single points on those. optB88-vdW is close kin to rev-vdW-DF2, so their agreement shows little. RPBE has no dispersion, and can leave a molecule unbound on those structures, which acts as a false barrier to its landing, so its kinetics means little for bulky precursors. r²SCAN+rVV10 would make this slab a magnet, so for states with a moment it ran without spin, and rev-vdW-DF2's change with spin was added. ", "network": "The steps were listed by rule: the loss of each ligand, the scissions of small fragments, chosen transfers of H and of ligands, and the ways to volatile products. A step outside that list may be faster. A metal complex or silane that any of our cycles doses is taken only in the pose in which it lands, even where a step makes it on the face. Some have a form that is lower by 0.2 to about 2 eV, so such a step can be far too slow. No step here joins C* to C2*, which can matter. The co-reactant by itself runs on all this cycle's steps, which depend on the precursor's ligands, so its own deposit, and whether growth counts as self-limited, can differ greatly between cycles on one face.", "rates": "Harmonic transition-state theory, on the adsorbates' own modes less a saddle's lowest, with those under 50 cm⁻¹ raised to that, and ideal gases with their full entropy. There's no tunnelling, and equivalent paths count once. Diffusion and a molecule's landing in its adsorbed state are assumed to have no barrier. An atom joins or leaves a solid, with no barrier, as a bare adatom. On a flat face a lone one usually lies well above the solid, so the last ligand may leave more easily at a real step or island. A metal atom can also do so with one of the face's O, as at a kink, and in a further run with one halogen. Either can give etching, which may or may not be real. Where DFT's layers of a compound film's own elements, or of Al or Zn, gather into islands, atoms also pass straight between those and the solids, which can speed etching as well as growth, though a step's values are a lone adatom's. Other atoms first have to leave theirs.", "simulation": "Our own mean-field rate equations, with 15 sites a nm² and nothing fitted to measurements, ran from the clean face for up to 100 cycles. Residues can go on building up for thousands, so even a growth that isn't marked as still changing may later fall, or stop. By-products never return, one with a metal, Si or B but no C or H leaves no faster than its vapour pressure in that functional allows (where it isn't also a reactant, and the calculated solids and 100 Pa of O2 can make it up; RPBE's is often many powers of ten above the others', and can give false etching), and the face keeps its structure. In a cycle, residues stay on top and block the face, and a solid that their chemical potentials favour is only noted. The precursor was also run by itself, on the steps that all its cycles on this face share, and once more with its metal's carbides, nitrides, oxides and phosphides free to grow and one atomic layer of the film within reach. Any carbon of its own can also become graphite, with no barrier, in a third such run, and in no other. In those three its own O, and its N except on a nitride, are crowded as its other fragments are. No other solid has a surface of its own, so the model can miss the growth of an oxide that ends a real window. The cycles ended sooner only where they repeated exactly, or were very slow to integrate. Any others are marked as still changing if their deposit varied by over 5% plus 0.005 atoms a nm² in the last 30, unless they swing. A swing's mean can depend on the time steps. Bare foreign adatoms that are under 1e-20 a site name no solid, unless the face also holds islands of them, or bare carbon chains.", "crowding": "A fragment's binding weakens as in DFT's layers of it, or of one with the same two or more atoms other than H, and steeply beyond the densest, which a small cell can make too sharp for a large ligand. Any other, and NH3, is raised by the layer's spreading pressure times its van der Waals footprint, and if it's volatile by at most its binding. Any attraction in DFT's layers is left out, unless single atoms gather into islands. A gas with a calculated vapour pressure counts as volatile above 1e-4 Pa, a sharp switch that can itself start or stop the growth. Only this cycle's own layers lend their curves, so another cycle on this face may crowd the same fragment differently. A molecule that may lie on top of the layer takes almost no room, so one that evaporates slowly can pile up past a layer. A metal complex's saddle is raised as its reactants are, and any other by the mean of its two sides. There are no hydrogen bonds between unlike species, so NH3 and H2O are hindered too much. In 5678 of our rev-vdW-DF2 calculations of a fragment or a saddle in a layer of another, made after this rule was chosen, the mean rise was 0.52 eV, and 0.80 eV by this rule, whose mean error was 0.50 eV (77% of the rises' mean size). 40% of those layers were of O, CO, Cl or F, and 75% on pure metals. A full layer can jam, since a step's products need their whole size in it, which can give a false lack of growth. Growth can be very sensitive to those sizes: making one residue 7% smaller cut one cycle's a hundredfold, and giving fragments that differ only in H their own sizes, in place of one, moved some onsets by over 200 K, in several functionals alike. The model also assumes that H crowds only H, that bare metal atoms crowd only each other, that a co-reactant's own O, N, halogen, Si, B, Al or Zn species crowd only each other (but for O beside a halide or oxide precursor), and that all the rest crowd each other. In DFT's layers those groups do crowd each other. The assumption stands in for a real layer's defects and for reactions on top of it, so the groups' amounts can add up to more than a real face holds. One further run has a single group."}, "checks_against_measurements": ["This model missed our pass mark against published processes (70% of each outcome right, and temperatures within 50 K, better than guessing their median and 75% in order). So did an earlier version, whose cases guided its changes. It ran at its own doses, on flat faces, and is fitted to no case, but wasn't built blind to any. Growth counted, self-limited or not, at any temperature that the paper tried, unless one foreign solid stayed favoured. The figures are rev-vdW-DF2's. Its new cases are too few for a pass. Of 6 processes that grew the metal, it grew it in 3, but all of those are just old cases with one more dose. In 6 that grew an oxide or a nitride, it grew no metal, but nothing else either. For 7 precursors, its temperatures of decomposition were a mean 219 K from the published ones (42% of the absolute temperature; +162 K with its sign), or 120 K (23%; +40 K) if their carbon can become graphite, against 85 K for guessing their median. Many of the published ones are only upper bounds, and one is disputed. On the old cases, which are no test of the changes, it grew the metal in 19 of the 24 that did (RPBE in 4, and rev-vdW-DF2 in 2 if every adsorbate crowds every other), and wrongly in 3 of the 11 that didn't. It was off by 78 K (16%; +58 K) in 18 lowest reported temperatures of growth, against 47 K for guessing, and by 267 K (50%; +255 K) in 8 of decomposition, or 126 K (24%; +37 K) with graphite, against 86 K. Temperatures outside 50 to 650 °C count as those ends, and without graphite 9 of the 15 precursors didn't decompose below 650 °C. Most of the processes that grew the metal burn the ligands of Ru, Rh or Ir, and none confirms the model's growth from a chloride, or of a silicide or an aluminide.", "Against the tabulated enthalpies of 26 whole reactions of 12 precursors (halides, carbonyls and RuO₄), for each molecule of precursor, the mean absolute error was 1.57 eV (47% of the mean size) in rev-vdW-DF2, 1.59 (47%) in r²SCAN+rVV10, 1.94 (57%) in optB88-vdW and 1.76 (52%) in RPBE. Every one was too far uphill in every method, so the methods' spread doesn't show this error. VASP repeated three of them in all but RPBE, and was a further 0.05 to 0.36 eV uphill (2% to 13% of the error). In rev-vdW-DF2, 93 differences between them of over 0.3 eV (5.1 on average) were 15% off, and 95% had the right sign. So rev-vdW-DF2 missed our pass mark (0.5 eV and 15%). For 3 that burn two precursors' ligands, the mean absolute error was 5.53 eV (8.9% of the mean size) in rev-vdW-DF2, 4.46 (7.1%) in r²SCAN+rVV10, 5.67 (9.1%) in optB88-vdW and 4.88 (7.8%) in RPBE. So rev-vdW-DF2 missed our pass mark (the same).", "Against 15 barriers of small molecules on Ru, Rh, Ir and NiAl, derived from measurements (three are those of functionals that match molecular beams, one of them RPBE), the mean absolute error was 0.41 eV (46% of the mean size) in rev-vdW-DF2, 0.50 (55%) in r²SCAN+rVV10, 0.35 (39%) in optB88-vdW and 0.16 (18%) in RPBE. On average rev-vdW-DF2 put the 7 from the gas 0.56 eV (77%) too low, the 5 splittings on the surface 0.29 eV (31%) too low and the 3 recombinations 0.28 eV (22%) too high. In rev-vdW-DF2, 29 differences between them of over 0.2 eV (0.87 on average) were 58% off, and 86% had the right sign. So rev-vdW-DF2 missed our pass mark (0.2 eV and 25%, with differences under 50% off and 85% right in sign). RPBE met it. Trends between faces are barely tested. No measured case had a halogen, a precursor or a large ligand, or was on Mo or a silicide.", "Against 9 binding energies of H, O and small molecules on Ru, Rh and Ir, derived from measurements, the mean absolute error was 0.33 eV (29% of the mean size) in rev-vdW-DF2, 0.49 (43%) in r²SCAN+rVV10, 0.33 (29%) in optB88-vdW and 0.29 (25%) in RPBE. In rev-vdW-DF2, all of them were too strong. RPBE's error is mostly that of NH₃ and two alkanes, which it binds too weakly or not at all. In rev-vdW-DF2, 7 differences between them of over 0.2 eV (0.61 on average) were 25% off, and 100% had the right sign. So rev-vdW-DF2 missed our pass mark (0.2 eV and 25%, with differences under 50% off and 85% right in sign). Trends between faces are barely tested. No measured case had a halogen, a precursor or a large ligand, or was on Mo or a compound."], "this_network": {"fragments": 37, "steps": {"with a saddle": 47, "with no saddle on their lowest proposed path": 2, "with an estimated top": 4, "dropped, since a fragment of theirs falls apart by itself": 3, "left out for want of a value": 1}, "layers": 9, "left_out": ["RhF6* + H* → RhF5* + HF*"]}, "how_steps_are_given": "Each functional's list is the reaction energy and the barrier (electronic, in eV), and log10 of the rate constant per second at 200, 300 and 400 °C. All are for the bare face, and count from reactants that lie apart, so crowding changes them. A rate is the constant times each reactant's coverage, and a landing's is for one site at its dose's pressure. The bonds and the prefactor are rev-vdW-DF2's, and the prefactor goes with the electronic barrier at 300 °C. The lists of fastest steps rank only scissions, chosen transfers and desorption, and not additions or most other reverse steps, which may be faster.", "cycle": {"simulation": "rev-vdW-DF2's at 350 °C", "outcome": "self-limited growth, with solid C favoured", "its last cycle's balance for each Rh atom, to two figures, without traces but with side reactions, which an endless supply of gas can make huge": "5.1 RhF6(g) + 94000 Zn(C2H5)2(g) → Rh(s) + 0.45 RhF5(g) + 3.6 RhF4(g) + 1.2 Zn(C2H5)F(g) + 5.2 ZnF2(g) + 94000 Zn(g) + 120000 C2H4(g) + 50000 C2H6(g) + 19000 C2H2(g) + 0.17 F2(g) + 64000 H2(g) + 0.14 CH4(g) + 1.8 HF(g)", "doubt": "For its gases to leave at 350 °C, the model's crowding has to weaken their binding: RhF4's by at least 1.6 eV and RhF5's by at least 2.3 eV. On a real face they may stay, or react in another way.", "route": "One closed route along that cycle's net flows, for one unit of Rh. Others run beside it, so its net reaction needn't be the balance.", "net": {"reaction": "RhF6(g) + 3 Zn(C2H5)2(g) → Rh(s) + 3 ZnF2(g) + 3 C2H4(g) + 3 C2H6(g)", "electronic energy, and free energy at 200, 300 and 400 °C with each gas at 1 bar, in eV": {"rev-vdW-DF2": [-8.06, -11.4, -12.05, -12.69], "r²SCAN+rVV10": [-7.96, -11.29, -11.95, -12.59], "optB88-vdW": [-8.05, -11.38, -12.04, -12.68], "RPBE": [-8.44, -11.77, -12.42, -13.06]}, "agreement": "The functionals agree on the sign at 300 °C, where they differ by up to 0.47 eV, or 4% of its mean size.", "by_other_methods": {"about": "Enthalpy at 298 K, partly from measurement. The gases and the solid's free atoms are in each method, in Gaussians, with rev-vdW-DF2's vibrations. The atoms condense by their elements' measured enthalpies of sublimation (CRC Handbook, 2000), and a compound forms from its elements in rev-vdW-DF2. It has no spin–orbit coupling, whose lowering of a heavy atom would put deposition further downhill. No rate or simulation uses it. Against the tabulated enthalpies of 12 reductions of gaseous halides and oxides by H₂, the mean absolute error was 0.46 eV (20% of the mean size) in ωB97M-V, 0.55 (23%) in ωB97M(2) and 0.35 (15%) in CCSD(T). So ωB97M-V missed our pass mark (0.5 eV and 15%). On the 26 reactions by which the slabs' methods were checked, the mean absolute error was 0.72 eV (21% of the mean size) in ωB97M-V, 0.85 (25%) in ωB97M(2) and 0.32 (9.4%) in CCSD(T). On the 3 that burn ligands, the mean absolute error was 1.68 eV (2.7% of the mean size) in ωB97M-V, 1.68 (2.7%) in ωB97M(2) and 0.32 (2.1%) in CCSD(T) (on the 1 that gave a value). No scored case had Rh or Ir.", "enthalpy_at_25_°C_eV": {"CCSD(T)": -11.38, "ωB97M-V": -11.67, "ωB97M(2)": -10.76}}}, "doses": [{"dose": "RhF6", "sum": "RhF6(g) + 3 Zn* → Rh(s) + 3 ZnF2(g)", "steps": [{"step": "RhF6(g) → RhF6*", "rev-vdW-DF2": [-4.08, 0.0, 3.7, 3.7, 3.7], "r²SCAN+rVV10": [-4.72, 0.0, 3.7, 3.7, 3.7], "optB88-vdW": [-4.31, 0.0, 3.7, 3.7, 3.7], "RPBE": [-3.06, 0.0, 3.7, 3.7, 3.7]}, {"step": "RhF6* + Zn* → RhF5* + ZnF*", "note": "Its top isn't a converged saddle, but is held where a learned potential's was.", "rev-vdW-DF2": [-1.78, 0.0, 13.0, 13.1, 13.1], "r²SCAN+rVV10": [-2.17, 0.0, 13.0, 13.1, 13.1], "optB88-vdW": [-1.73, 0.0, 13.0, 13.1, 13.1], "RPBE": [-1.59, 0.0, 13.0, 13.1, 13.1], "log10_prefactor": 13.1}, {"step": "RhF5* → RhF4* + F*", "rev-vdW-DF2": [-0.68, 0.43, 9.1, 9.8, 10.4], "r²SCAN+rVV10": [-0.82, 0.48, 8.5, 9.4, 10.0], "optB88-vdW": [-0.74, 0.42, 9.2, 10.0, 10.5], "RPBE": [-0.53, 0.44, 9.0, 9.8, 10.4], "bonds_at_the_saddle": "Rh–F 2.49 Å", "log10_prefactor": 13.7}, {"step": "RhF4* → RhF3* + F*", "rev-vdW-DF2": [0.14, 0.63, 6.8, 7.9, 8.7], "r²SCAN+rVV10": [0.33, 0.85, 4.5, 6.0, 7.1], "optB88-vdW": [0.23, 0.69, 6.1, 7.4, 8.3], "RPBE": [0.0, 0.45, 8.6, 9.5, 10.1], "bonds_at_the_saddle": "Rh–F 2.50 Å", "log10_prefactor": 13.5}, {"step": "RhF3* → RhF2* + F*", "rev-vdW-DF2": [-0.05, 0.5, 7.3, 8.3, 8.9], "r²SCAN+rVV10": [-0.18, 0.47, 7.7, 8.5, 9.1], "optB88-vdW": [-0.08, 0.46, 7.8, 8.6, 9.2], "RPBE": [0.1, 0.57, 6.6, 7.6, 8.4], "bonds_at_the_saddle": "Rh–F 1.99 Å", "log10_prefactor": 12.6}, {"step": "RhF2* → RhF* + F*", "note": "Its lowest proposed path had no saddle. Any further barrier is the height of a pose on that path over the lowest one.", "rev-vdW-DF2": [0.21, 0.4, 9.6, 10.4, 10.9], "r²SCAN+rVV10": [0.34, 0.61, 7.4, 8.5, 9.3], "optB88-vdW": [0.28, 0.46, 9.0, 9.9, 10.4], "RPBE": [0.1, 0.21, 11.7, 12.0, 12.3], "log10_prefactor": 13.9}, {"step": "RhF* → Rh* + F*", "rev-vdW-DF2": [0.64, 0.75, 4.7, 6.1, 7.0], "r²SCAN+rVV10": [0.53, 0.7, 5.2, 6.5, 7.4], "optB88-vdW": [0.6, 0.69, 5.3, 6.6, 7.5], "RPBE": [0.81, 0.83, 3.8, 5.3, 6.4], "bonds_at_the_saddle": "Rh–F 3.62 Å", "log10_prefactor": 12.7}, {"step": "Zn* + F* → ZnF*", "times": "2", "rev-vdW-DF2": [-0.58, 0.1, 11.7, 11.9, 12.0], "r²SCAN+rVV10": [-0.55, 0.18, 10.9, 11.2, 11.5], "optB88-vdW": [-0.57, 0.09, 11.8, 12.0, 12.1], "RPBE": [-0.92, 0.02, 12.6, 12.6, 12.7], "bonds_at_the_saddle": "Zn–F 3.64 Å", "log10_prefactor": 12.8}, {"step": "ZnF* + F* → ZnF2*", "times": "3", "rev-vdW-DF2": [0.05, 0.18, 10.7, 11.1, 11.3], "r²SCAN+rVV10": [0.06, 0.21, 10.4, 10.8, 11.1], "optB88-vdW": [0.02, 0.17, 10.9, 11.2, 11.4], "RPBE": [-0.02, 0.16, 11.0, 11.3, 11.5], "bonds_at_the_saddle": "Zn–F 2.40 Å", "log10_prefactor": 12.6}, {"step": "ZnF2* → ZnF2(g)", "times": "3", "rev-vdW-DF2": [1.3, 1.3, 1.3, 3.6, 5.1], "r²SCAN+rVV10": [1.68, 1.68, -2.8, 0.2, 2.3], "optB88-vdW": [1.36, 1.36, 0.6, 3.0, 4.7], "RPBE": [0.68, 0.68, 7.9, 9.0, 9.8], "log10_prefactor": 15.0}, {"step": "Rh* → Rh(s)", "reaction_energy_eV": {"rev-vdW-DF2": -1.55, "r²SCAN+rVV10": -1.62, "optB88-vdW": -1.47, "RPBE": -1.36}}]}, {"dose": "Zn(C2H5)2", "sum": "3 Zn(C2H5)2(g) → 3 Zn* + 3 C2H4(g) + 3 C2H6(g)", "steps": [{"step": "Zn(C2H5)2(g) → Zn(C2H5)* + C2H5*", "times": "3", "note": "No minimum was found for Zn(C2H5)2*, whose pieces stand for it.", "rev-vdW-DF2": [-2.29, 0.0, 4.9, 4.8, 4.8], "r²SCAN+rVV10": [-2.63, 0.0, 4.9, 4.8, 4.8], "optB88-vdW": [-2.35, 0.0, 4.9, 4.8, 4.8], "RPBE": [-1.11, 0.0, 4.9, 4.8, 4.8]}, {"step": "C2H5* → C2H4* + H*", "times": "3", "rev-vdW-DF2": [-0.37, 0.36, 9.6, 10.1, 10.5], "r²SCAN+rVV10": [-0.46, 0.32, 10.0, 10.4, 10.8], "optB88-vdW": [-0.28, 0.48, 8.4, 9.1, 9.6], "RPBE": [-0.21, 0.51, 8.0, 8.8, 9.4], "bonds_at_the_saddle": "C–H 1.33 Å", "log10_prefactor": 13.3}, {"step": "Zn(C2H5)* + H* → Zn* + C2H6*", "times": "3", "rev-vdW-DF2": [-0.15, 1.17, 0.5, 2.6, 4.1], "r²SCAN+rVV10": [-0.06, 1.2, 0.2, 2.4, 3.9], "optB88-vdW": [-0.22, 1.19, 0.3, 2.4, 4.0], "RPBE": [0.02, 1.38, -1.8, 0.7, 2.5], "bonds_at_the_saddle": "Zn–C 2.18 Å, C–H 1.64 Å", "log10_prefactor": 12.9}, {"step": "C2H4* → C2H4(g)", "times": "3", "rev-vdW-DF2": [1.26, 1.26, 3.3, 5.4, 6.9], "r²SCAN+rVV10": [1.49, 1.49, 0.7, 3.3, 5.1], "optB88-vdW": [1.23, 1.23, 3.6, 5.7, 7.2], "RPBE": [0.51, 0.51, 11.2, 12.0, 12.5], "log10_prefactor": 16.5}, {"step": "C2H6* → C2H6(g)", "times": "3", "rev-vdW-DF2": [0.29, 0.29, 11.2, 11.6, 11.9], "r²SCAN+rVV10": [0.4, 0.4, 10.1, 10.7, 11.1], "optB88-vdW": [0.35, 0.35, 10.6, 11.1, 11.5], "RPBE": [-0.22, 0.0, 13.0, 13.1, 13.1], "log10_prefactor": 14.2}]}]}, "competing_reactions": {"fastest_steps_of_each_reactant_and_ligand": {"RhF6*": [{"step": "RhF6* + Zn* → RhF5* + ZnF*", "values": "as above"}, {"step": "RhF6* + Zn(C2H5)* → RhF5* + Zn(C2H5)F*", "note": "Its top is the highest of several saddles.", "rev-vdW-DF2": [-1.36, 0.0, 13.0, 13.1, 13.1], "r²SCAN+rVV10": [-1.8, 0.0, 13.0, 13.1, 13.1], "optB88-vdW": [-1.34, 0.0, 13.0, 13.1, 13.1], "RPBE": [-0.7, 0.22, 9.8, 10.1, 10.3], "bonds_at_the_saddle": "Rh–F 2.47 Å, Zn–F 2.01 Å", "log10_prefactor": 13.1}, {"step": "RhF6* → RhF5* + F*", "rev-vdW-DF2": [-1.2, 0.32, 9.7, 10.2, 10.6], "r²SCAN+rVV10": [-1.62, 0.07, 12.3, 12.4, 12.4], "optB88-vdW": [-1.16, 0.3, 9.9, 10.4, 10.8], "RPBE": [-0.67, 0.77, 4.9, 6.2, 7.2], "bonds_at_the_saddle": "Rh–F 2.43 Å", "log10_prefactor": 13.0}, {"step": "RhF6* → RhF6(g)", "rev-vdW-DF2": [4.08, 4.08, -26.9, -19.5, -14.4], "r²SCAN+rVV10": [4.72, 4.72, -33.8, -25.2, -19.2], "optB88-vdW": [4.31, 4.31, -29.3, -21.5, -16.0], "RPBE": [3.06, 3.06, -16.1, -10.6, -6.7], "log10_prefactor": 16.3}], "C2H5*": [{"step": "C2H5* → CH3CH* + H*", "rev-vdW-DF2": [-0.36, 0.3, 10.5, 10.8, 11.1], "r²SCAN+rVV10": [-0.46, 0.25, 11.0, 11.2, 11.4], "optB88-vdW": [-0.18, 0.41, 9.3, 9.9, 10.3], "RPBE": [-0.21, 0.45, 8.9, 9.5, 10.0], "bonds_at_the_saddle": "C–H 1.58 Å", "log10_prefactor": 13.5}, {"step": "C2H5* → C2H4* + H*", "values": "as above"}, {"step": "C2H5* → CH2* + CH3*", "rev-vdW-DF2": [0.04, 0.98, 3.4, 5.0, 6.2], "r²SCAN+rVV10": [-0.12, 0.97, 3.5, 5.2, 6.3], "optB88-vdW": [0.26, 1.12, 1.9, 3.8, 5.1], "RPBE": [0.4, 1.2, 1.0, 3.1, 4.5], "bonds_at_the_saddle": "C–C 1.99 Å", "log10_prefactor": 13.6}]}, "the_precursor_alone": {"about": "One dose and purge of the precursor on the clean face at 400 °C, in rev-vdW-DF2's simulation.", "gases_given_off_less_taken_up_per_nm2": {"RhF6(g)": -11, "RhF5(g)": 5.4, "RhF4(g)": 4.5, "F2(g)": 2.7, "F(g)": 0.16}, "left_on_each_nm2": {"F*": 14}, "doubt": "For its gases to leave at 400 °C, the model's crowding has to weaken their binding: RhF5's by at least 2.1 eV, RhF4's by at least 1.4 eV and F2's by at least 3.0 eV. On a real face they may stay, or react in another way.", "one_of_its_routes": "RhF6(g) → RhF5(g) + F*", "steps": [{"step": "RhF6(g) → RhF6*", "values": "as above"}, {"step": "RhF6* → RhF5* + F*", "values": "as above"}, {"step": "RhF5* → RhF5(g)", "rev-vdW-DF2": [4.71, 4.71, -31.2, -22.6, -16.6], "r²SCAN+rVV10": [5.53, 5.53, -40.0, -29.8, -22.8], "optB88-vdW": [4.84, 4.84, -32.6, -23.8, -17.6], "RPBE": [3.22, 3.22, -15.3, -9.5, -5.4], "log10_prefactor": 18.8}]}, "by_thermodynamics": {"about": "Each reactant's most favourable overall reaction by itself or with the film, whatever its rate, among the calculated solids and this network's gases, by rev-vdW-DF2's free energy at 300 °C.", "RhF6": {"reaction": "Rh(s) + RhF6(g) → 2 RhF3(s)", "electronic energy, and free energy at 200, 300 and 400 °C with each gas at 1 bar, in eV": {"rev-vdW-DF2": [-3.86, -2.72, -2.49, -2.27], "r²SCAN+rVV10": [-5.12, -3.97, -3.75, -3.53], "optB88-vdW": [-4.48, -3.33, -3.11, -2.88], "RPBE": [-2.43, -1.28, -1.06, -0.84]}, "agreement": "The functionals agree on the sign at 300 °C, where they differ by up to 2.69 eV, or 103% of its mean size."}, "Zn(C2H5)2": {"reaction": "Rh(s) + Zn(C2H5)2(g) → RhZn(s) + 3/2 C(s) + 5/2 CH4(g)", "electronic energy, and free energy at 200, 300 and 400 °C with each gas at 1 bar, in eV": {"rev-vdW-DF2": [-3.01, -3.75, -3.89, -4.02], "r²SCAN+rVV10": [-3.35, -4.09, -4.23, -4.36], "optB88-vdW": [-3.02, -3.77, -3.9, -4.03], "RPBE": [-2.58, -3.32, -3.46, -3.59]}, "agreement": "The functionals agree on the sign at 300 °C, where they differ by up to 0.77 eV, or 20% of its mean size."}}, "decomposition_in_the_gas": {"method": "Single points in Gaussian bases in our DFT code, on PBE0-D3(BJ) structures, for the single steps that a search with the learned potential OrbMol-v2 found likeliest. Saddles have transition-state theory's rates, and bonds that break without one a ceiling, from rejoining at every collision. The rates are for 10 Pa of the vapour in 100 Pa of N2, and are forward ones alone, so less is lost where the products rejoin. Surfaces, chains and routes of several steps aren't counted, and can be far faster. Against 5 measured rates of silanes' and aluminium alkyls' eliminations at high pressure, the rates were off by a mean factor of 18.1 in ωB97M-V, 19.8 in PBE0-D3(BJ) and 86.0 in r²SCAN-D4. As free-energy barriers, in ωB97M-V, 8 differences between them of over 0.2 eV (0.68 on average) were 29% off, and 100% had the right sign. So ωB97M-V missed our pass mark (tenfold, with differences under 50% off and 85% right in sign). No transition metal's rate was checked, nor the slowing at low pressure. These rates aren't in the simulation.", "RhF6": {"fastest_at_400_°C": "RhF6 → RhF5 + F", "doubts": ["The total lacks RhF6 → RhF4 + F2, which has no rate but may be faster."], "log10 of a ceiling on the calculated channels' forward rate per second at 200, 300 and 400 °C": {"ωB97M-V": [-1.2, 1.2, 2.8], "PBE0-D3(BJ)": [-3.8, -0.8, 1.2], "r²SCAN-D4": [-11.2, -6.3, -3.1], "ωB97M(2)": [-4.0, -0.9, 1.1], "CCSD(T)": [-1.9, 0.7, 2.3]}}, "Zn(C2H5)2": {"fastest_at_400_°C": "Zn(C2H5)2 → Zn(C2H5) + C2H5", "doubts": ["The total lacks Zn(C2H5)2 → Zn(CH3CH) + C2H6, which has no rate but may be faster."], "log10 of a ceiling on the calculated channels' forward rate per second at 200, 300 and 400 °C": {"ωB97M-V": [-8.5, -4.7, -1.7], "PBE0-D3(BJ)": [-8.0, -4.0, -0.7], "r²SCAN-D4": [-6.4, -2.9, 0.0], "ωB97M(2)": [-8.7, -5.0, -2.1], "CCSD(T)": [-8.4, -4.7, -2.1]}}}}, "simulated_growth": {"about": "Simulated every 25 °C. Growth is the metal's atoms a nm² in the last cycle, and counts from 0.15. It's unlimited, as in chemical vapour deposition, if it's over 30 or if a dose of the precursor by itself still deposits over a quarter as much after 200 to 1,900 s of it, on the shared steps, which lack any traps or routes that this cycle's add. That deposit may then still be changing, by tenfold or more. What one reactant deposits otherwise is named at about that share, and etching is a net loss of the metal. Such rates assume an endless supply of gas. Self-limited growth needn't be saturated, since the cycle may clear the residues that stop a reactant by itself. A window is where growth is self-limited, the metal's share of the deposit is within 9 at.% of the film's, the precursor doesn't go on depositing with its residues, and no foreign solid is named. One is named only if it's favoured at the end of every dose (in unlimited growth, of the precursor's), among the elements and the incomplete set of compounds, nearly all binary, that were calculated. The face also has to hold over one atom a nm² of each of its foreign elements, even if only in whole ligands, so a solid may be favoured within a window too. Of several, the one that gains most for each of its atoms is named, though another may be more stable. Where the cycles swing, and no solid passes that test in all of them, one that passes it in over half of them is named. Wherever growth passed those tests as self-limited, up to five cycles were also run with the precursor's dose 100 times as long, and likewise with that of any co-reactant with Al or Zn. The precursor's part of a deposit is its metal, and that co-reactant's is all the rest. Unless that part was then under 4.5 atoms a nm², or under 7.5 times the usual growth, whole runs followed with the dose 10 and 100 times as long, and one that swings gives its mean. A rise from one length to the next is steep if each usual dose's length adds over 0.15 atoms a nm², and over a quarter of the usual growth. Growth doesn't count as self-limited where that part passes 45 atoms a nm² (80 for the precursor on a metal, with a co-reactant of Si or B, or with one of Al or Zn where the precursor alone deposits under 0.15) with or after a steep rise, even if it then levels off. Where the hundredfold dose gave under 45, but over 13.5 and over 22.5 times the usual growth, a dose 1,000 times as long was run too, which counts only if its own rise is steep. All those runs start from the clean face, which a longer dose can poison sooner, so a rise can be missed. The amounts are given up to 400 °C, and not for the further runs. All four functionals put every checked deposition from a halide, a carbonyl or RuO4 too far uphill, by about half of its enthalpy's mean size, so a lack of growth, or etching, may be false even where they agree.", "doubt": "RhF4 or RhF5 or Zn or ZnF2 leaves as fast as its vapour pressure in the model allows at 75 to 125 and 275 to 350 °C in rev-vdW-DF2; 150, 200 and 425 to 650 °C in r²SCAN+rVV10; 125 to 175 and 300 to 375 °C in optB88-vdW. That rate is an upper bound, and the pressure can be several powers of ten off, so any etching, onset or end of growth there is unsure. At 275 to 300 °C in rev-vdW-DF2; 100 °C in r²SCAN+rVV10; 300 to 325 °C in optB88-vdW the cycles don't settle, but swing, and their mean is given. Such swings need the model's uniform layer, and may not be real. Up to 400 °C the film is etched as RhF4 in only some functionals (350 to 400 °C in RPBE), so that may be their error.", "rev-vdW-DF2": {"outcomes": {"50 °C": "no growth of Rh", "75 °C": "no growth of Rh, with solid C favoured", "100 °C": "no growth of Rh", "125 to 275 °C": "no growth of Rh, with solid C favoured", "300 to 400 °C": "self-limited growth, with solid C favoured", "425 to 525 °C": "no growth of Rh, with solid C favoured", "550 to 650 °C": "etching, with solid C favoured"}, "°C": [100, 150, 200, 250, 300, 350, 400], "Rh in a cycle": [0.061, 0, 0, 0, 0.26, 2.2, 0.31], "Rh from the precursor alone": [0, 0, 0, 0, 0, 0, 0], "where_the_layer_swings_from_cycle_to_cycle_so_that_the_last_ones'_mean_is_given": "275 to 300 °C", "at_275_°C_where_the_cycles_give_no_growth": {"left_on_each_nm2": {"F*": 5.6, "Zn*": 5.4, "C2*": 5.0, "ZnF2*": 4.8}}}, "r²SCAN+rVV10": {"outcomes": {"50 to 75 °C": "no growth of Rh, with solid ZnF2 favoured", "100 °C": "self-limited growth, off the film's composition, with solid RhZn favoured", "125 °C": "growth, off the film's composition, with solid C favoured; the co-reactant by itself, from the clean face, goes on depositing its own metal", "150 °C": "the cycles deposit an excess of the co-reactant's metal, off the film's composition, with solid C favoured; the co-reactant by itself, from the clean face, goes on depositing its own metal", "175 to 225 °C": "no growth of Rh, with solid ZnF2 favoured; the co-reactant by itself, from the clean face, goes on depositing its own metal", "250 to 425 °C": "no growth of Rh, with solid C favoured; the co-reactant by itself, from the clean face, goes on depositing its own metal", "450 °C": "the cycles deposit an excess of the co-reactant's metal, with solid C favoured; the co-reactant by itself, from the clean face, goes on depositing its own metal", "475 to 625 °C": "the cycles deposit an excess of the co-reactant's metal, off the film's composition, with solid C favoured; the co-reactant by itself, from the clean face, goes on depositing its own metal", "650 °C": "growth, with solid C favoured; the deposit rises steeply with a longer dose of Zn(C2H5)2, to several layers"}, "°C": [100, 150, 200, 250, 300, 350, 400], "Rh in a cycle": [0.71, 1.7, 0, 0, 0, 0, 0], "Zn in a cycle": [8.3, 30, -0.049, 0, 0, 0, 0], "Rh from the precursor alone": [0, 0, 0, 0, 0, 0, 0], "atoms from Zn(C2H5)2 alone, in one dose after a long exposure of the clean face": [0.053, 2.6, 52, 630, 5200, 31000, 140000], "atoms a nm² in a cycle with longer doses of Zn(C2H5)2": {"100 °C": {"times as long": [1, 10, 100, 1000], "Rh": [0.71, 0.61, 0.61, 0.61], "Zn": [8.3, 18, 22, 61]}}, "where_the_layer_swings_from_cycle_to_cycle_so_that_the_last_ones'_mean_is_given": "100 and 450 °C", "at_75_°C_where_the_cycles_give_no_growth": {"left_on_each_nm2": {"Zn*": 16, "H*": 3.4, "CH3C*": 2.0, "ZnF*": 1.9}}}, "optB88-vdW": {"outcomes": {"50 to 75 °C": "no growth of Rh, with solid ZnF2 favoured", "100 °C": "no growth of Rh", "125 to 175 °C": "self-limited growth, with solid C favoured", "200 to 300 °C": "no growth of Rh, with solid C favoured", "325 to 375 °C": "self-limited growth, with solid C favoured", "400 to 525 °C": "no growth of Rh, with solid C favoured", "550 to 650 °C": "etching, with solid C favoured"}, "°C": [100, 150, 200, 250, 300, 350, 400], "Rh in a cycle": [0, 1.1, 0, 0, 0.062, 1.4, 0], "Rh from the precursor alone": [0, 0, 0, 0, 0, 0, 0], "where_the_layer_swings_from_cycle_to_cycle_so_that_the_last_ones'_mean_is_given": "125 and 300 to 325 °C", "at_100_°C_where_the_cycles_give_no_growth": {"left_on_each_nm2": {"Zn*": 13, "RhF3*": 3.9, "ZnF2*": 2.4, "Zn(C2H5)*": 1.5}, "most_limiting_step": "The face is still slowly filling with F, of which the doses remove less than they bring."}}, "RPBE": {"outcomes": {"50 to 75 °C": "no growth of Rh, with solid C favoured", "100 to 300 °C": "no growth of Rh, with solid RhF3 favoured", "325 °C": "no growth of Rh, with solid C favoured", "350 to 650 °C": "etching, with solid C favoured"}, "°C": [100, 150, 200, 250, 300, 350, 400], "Rh in a cycle": [0, 0, 0, 0, 0, -1.9, -1.9], "Rh from the precursor alone": [0, 0, 0, 0, 0, -1.6, -1.9], "at_325_°C_where_the_cycles_give_no_growth": {"left_on_each_nm2": {"C*": 3.6, "C2*": 0.67}}}, "rev-vdW-DF2, if every adsorbate crowds every other": {"50 to 475 °C": "no growth of Rh, with solid RhF3 favoured", "500 °C": "etching, with solid C favoured", "525 °C": "no growth of Rh, with solid C favoured", "550 to 650 °C": "etching, with solid C favoured"}, "rev-vdW-DF2, if a metal atom can join or leave the film with one halogen, as at a kink": {"50 °C": "no growth of Rh", "75 °C": "no growth of Rh, with solid C favoured", "100 °C": "no growth of Rh", "125 to 300 °C": "no growth of Rh, with solid C favoured", "325 to 400 °C": "self-limited growth, with solid C favoured", "425 to 650 °C": "etching, with solid C favoured"}}, "one_simulated_cycle": {"about": "Cycle 3 of rev-vdW-DF2's simulation at 350 °C, on each nm². Only the largest amounts are given.", "doses": [{"dose": "RhF6", "gases_given_off_less_taken_up": {"ZnF2(g)": 12, "RhF6(g)": -11, "RhF4(g)": 8.1, "RhF5(g)": 1.0, "HF(g)": 0.81, "F2(g)": 0.38, "C2H2(g)": 0.021}, "left_after_its_purge": {"F*": 5.8, "C2*": 5.4}}, {"dose": "Zn(C2H5)2", "gases_given_off_less_taken_up": {"C2H4(g)": 270000, "Zn(C2H5)2(g)": -210000, "Zn(g)": 210000, "H2(g)": 140000, "C2H6(g)": 110000, "C2H2(g)": 43000, "HF(g)": 3.1}, "left_after_its_purge": {"Zn*": 12, "C2*": 4.2, "C*": 1.0, "CHC*": 0.57, "CH*": 0.28}}]}, "simulated_window_up_to_400_°C": {"rev-vdW-DF2": "none", "r²SCAN+rVV10": "none", "optB88-vdW": "none", "RPBE": "none", "agreement": "No functional has one.", "rev-vdW-DF2, if every adsorbate crowds every other": "none", "rev-vdW-DF2, if the steps whose tops weren't found have no barrier": "none", "rev-vdW-DF2, if a metal atom can join or leave the film with one halogen, as at a kink": "none", "self-limited growth, without the window's other conditions": {"rev-vdW-DF2": "300 to 400 °C", "r²SCAN+rVV10": "100 °C", "optB88-vdW": "125 to 175 and 325 to 375 °C", "RPBE": "none"}}}